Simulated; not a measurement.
{"formula": "Tl3La2AcTe6", "space_group": "C2/m", "property": "effective masses", "method": {"name": "r²SCAN+rVV10 without spin–orbit coupling or phonons, as the bare bands' conductivity masses, averaged over each edge's carriers at 300 K", "program": "The DFT code and BoltzTraP2 26.3.1", "known_error": "In our tests against HSE06 with spin–orbit coupling, r²SCAN's mean masses were 8% off for the electrons of 12 semiconductors and 13% off for the holes of nine, which were mostly too light."}, "notes": ["A carrier's mass is the harmonic mean over directions.", "The distance to the next band is the least at one k-point, among the states within 0.1 eV of the edge.", "Spin–orbit coupling on its heavy atoms can change the masses markedly.", "Coordinates of k are in the reciprocal axes of the conventional cell.", "The remaining notes are on the crystal's structure and ground state.", "The gap in r²SCAN+rVV10 is typically 20 to 30% too narrow, by our tests."], "structure": {"cell": {"a": 8.113, "b": 14.047, "c": 8.474, "beta": 108.6}, "sites": [["Tl", "2a", 0, 0, 0], ["Tl", "4g", 0, 0.3353, 0], ["La", "4h", 0, 0.167, 0.5], ["Ac", "2d", 0, 0.5, 0.5], ["Te", "4i", 0.2343, 0, 0.7264], ["Te", "8j", 0.2467, 0.3296, 0.7286]], "relaxed_in": "r²SCAN+rVV10", "starting_structure": "a calculated one from the Alexandria database"}, "values": {"electron_mass_mₑ": 0.71, "electron_masses_by_direction_mₑ": {"at 2° from a": 0.53, "along b": 0.6, "at 2° from the normal to the ab plane": 1.5}, "electron_density_of_states_mass_mₑ": 1.8, "effective_density_of_conduction_states_at_300_K_per_cm3": 6.2e+19, "conduction_bottom_at": "zone-boundary point k = (0.5, 0.5, −0.5)", "distance_to_the_next_conduction_band_eV": 0.11, "hole_mass_mₑ": 0.3, "hole_masses_by_direction_mₑ": {"at 2° from the normal to the ab plane": 0.27, "across that direction": 0.32}, "hole_density_of_states_mass_mₑ": 0.29, "effective_density_of_valence_states_at_300_K_per_cm3": 3.9e+18, "valence_top_at": "zone-boundary point k = (0, 0, 0.5)", "distance_to_the_next_valence_band_eV": 0.81}, "ground_state": {"method": "r²SCAN+rVV10", "program": "dft", "energy_above_hull_meV_per_atom": 10, "magnetic_order": "none"}, "run_times": {"this_property": ["r²SCAN+rVV10 single point with band energies, 6 runs (12 atoms, 3×3×3 k-mesh): from 27 s (bands at 39 k-points) to 2.0 min (bands at 320 k-points) on 16 vCPUs, summing to 5.6 min.", "BoltzTraP2, band interpolation and Boltzmann transport (12 atoms, 4 bands, 676 irreducible k-points): 23 s on 4 vCPUs (Intel Xeon).", "Together these used 91 vCPU-minutes."]}}